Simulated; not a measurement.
{"formula": "Rb2HgPb", "space_group": "Cmcm", "property": "refractive index and optical absorption", "method": {"name": "r²SCAN with spin–orbit coupling, by independent particles, with the shift that would give HSE06's gap without the coupling, and without excitons, local fields or phonons", "program": "dft", "known_error": "In our tests it missed 15 measured gaps of compounds of Tl, Pb or Bi by 0.4 eV on average, mostly too low, and eight refractive indices were 4% too high."}, "notes": ["Each transition is smeared by 0.1 eV, which limits how well an onset is placed.", "The remaining notes are on the crystal's structure and ground state.", "Without spin–orbit coupling, the gap in r²SCAN of a compound of Pb, Bi or Po can be far wider than the real one, as it is in PbTe and Bi₂Te₃."], "values": {"refractive_index_at_long_wavelengths": 3.59, "electronic_permittivity": 12.9, "refractive_index_at_589_nm": 3.02, "refractive_index_at_589_nm_by_polarisation": {"along a": 2.07, "along b": 3.64, "along c": 3.2}, "birefringence_at_long_wavelengths": 0.842, "birefringence_at_589_nm": 1.571, "abbe_number": null, "onset_of_direct_absorption_at_1_per_μm_eV": 0.74, "onset_above_band_gap_eV": 0.18, "onset_of_direct_absorption_at_10_per_μm_eV": 1.3, "direct_absorption_at_589_nm_per_μm": 70, "efficiency_of_an_ideal_solar_cell_0.5_μm_thick_by_direct_absorption_percent": 16.0}, "structure": {"cell": {"a": 11.489, "b": 8.51, "c": 7.037}, "sites": [["Rb", "8g", 0.1697, 0.3381, 0.25], ["Hg", "4a", 0, 0, 0], ["Pb", "4c", 0, 0.7344, 0.25]], "relaxed_in": "r²SCAN", "starting_structure": "a calculated one from the Alexandria database"}, "ground_state": {"method": "r²SCAN", "program": "dft", "energy_above_hull_meV_per_atom": 6, "magnetic_order": "none"}, "notes_on_the_results": {"notes": ["Every transition is moved up by 0.16 eV, which without the coupling would make the least direct gap 0.61 eV, as in HSE06. The coupling widens r²SCAN's least direct gap by 0.09 eV, to 0.53 eV, which the shift makes 0.70 eV. It widens r²SCAN's band gap by 0.09 eV, and the same change turns the 0.47 eV in HSE06 into 0.57 eV.", "Some polarisation reaches 1 per μm at 0.70 eV, and at 0.94 eV all of them do, a spread of 0.24 eV. By axis, it is first reached at 0.70 eV along a, 0.94 eV along b and 0.86 eV along c.", "Up to 8 eV, the mean ε₂, smoothed by 0.1 eV, has peaks of 23 at 1.9 eV and 3.8 at 5.6 eV.", "Light of 589 nm lies above the direct gap, so the index there is the real part of a complex one, which we haven't tested and which can change fast with the wavelength. The mean index doesn't rise from 656 nm to 486, where it is 4.09 and 1.78, so it has no Abbe number.", "Sunlight (AM1.5G) offers 64.0 mA/cm² above the band gap of 0.57 eV, of which a film 500 nm thick on a mirror, with no reflection at its front, absorbs 58.2 by direct transitions. With only the radiative loss of a perfect absorber with that gap, a film's efficiency would be 16.0%.", "Without the coupling, by the same functional and shift, absorption would reach 1 per μm at 0.66 eV, which is 0.19 eV above its band gap of 0.47 eV; the spread between polarisations would be 0.39 eV; at 589 nm the absorption would be 85 per μm and the index 2.95; a film's efficiency would be 11.9%.", "The onsets share the error of HSE06's gap. In our tests on 27 semiconductors to which it gave under 1 eV, HSE06 missed the measured gap by 0.2 eV on average."]}, "run_times": {"this_property": ["r²SCAN single point, 2 runs (8 atoms): 9 s (32 k-points) and 19 s (128 k-points) on 4 vCPUs (Intel Xeon).", "HSE06 single point with band energies (8 atoms, 60 k-points, bands at 3 k-points): 22 s on 16 vCPUs (Intel Xeon).", "r²SCAN+SOC single point with band energies (8 atoms, 48 k-points, with a search for the band edges over many further k-points): 14 s on 16 vCPUs (Intel Xeon).", "r²SCAN+SOC ground state and band symmetries (8 atoms, 4×4×4 k-mesh): 55 s on 16 vCPUs (Intel Xeon).", "r²SCAN+SOC single point with independent-particle optics (8 atoms, 105 k-points, 2,835-point k-mesh for the optics, 220 bands): 5.2 min on 16 vCPUs (AMD EPYC).", "r²SCAN single point with independent-particle optics (8 atoms, 105 k-points, 2,835-point k-mesh for the optics, 110 bands): 70 s on 16 vCPUs (Intel Xeon).", "r²SCAN single point with independent-particle optics (8 atoms, 105 k-points, 110 bands, k·p interpolation between the k-points): 65 s on 4 vCPUs (Intel Xeon).", "Together these used 2.2 vCPU-hours."]}}